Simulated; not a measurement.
{"material": "amorphous La₀.₆Mg₀.₄O₁.₃ on 4H-SiC", "family": "amorphous insulators on GaN and silicon carbide", "design": {"channel": "4H-SiC", "host": "La", "guest": "Mg", "share": 0.4, "nitrogen": 0}, "what": "one periodic stack of amorphous La₀.₆Mg₀.₄O₁.₃ and 4H-SiC(0001), with two interfaces", "formula": "La24Mg16C120H24O64Si120", "method": "Quenched from the melt with the learned potential PET-MAD, and partly relaxed in r²SCAN with the channel's inner planes held. The barriers use this stack's line-up, HSE06 edges for the channel, and dielectric-dependent PBE0 edges for the vibrating glass. The channel is two mirrored halves, whose backs are capped with hydrogen and face each other across a gap.", "check_against_measurements": {"summary": "Barriers for holes were compared with 18 photoemission values from three groups, mostly of simple oxides on GaN. A change of insulator within one group's values was 0.63 eV off, against 1.03 eV for predicting no change, but among the metal oxides alone it was hardly better than predicting no change. Barriers for electrons failed the same check (1.6 eV off, no better than no change), and oxynitrides, the interface's own dipole and the other properties are unchecked.", "properties": {"barrier for holes": {"bar": "missed, with an error in a change of 0.63 eV, where 0.5 was allowed and predicting no change gives 1.03", "least_change_taken_as_resolved": "0.65 eV"}}, "failed": {"barrier for electrons": "an error in a change of 1.63 eV, against a bar of 0.50 and 1.60 for predicting no change"}}, "known_limit": "Against 12 measured cases on GaN and SiC, ten of this method's conduction edges were within about 0.8 eV, as often high as low. MgO's was about 3 eV too low, and that of an oxide of Al and Ti 1.5 eV too high. So a change in the barrier for electrons between insulators was no better than predicting none.", "caveats": ["By our own rule, a cell is partly crystallised if its cations' strongest Bragg peak is over half a perfect crystal's. Glassy ones have 0.15 to 0.4 of it, and some lie between.", "The hybrid's gaps of these glasses can miss those of real films by about 2 eV either way. Silica's is 9.9 eV against a measured 8.9 (Afanas'ev and Stesmans, 2000), and MgO's barriers on GaN are 2.3 eV for holes and 0.1 for electrons, against a measured 1.2 and 2.8 (Supardan and colleagues, 2019)."], "quench_ps": 14.1, "partly_crystallised": false, "strongest_bragg_peak_of_the_cations": 0.264, "barriers_ev": {"electrons": 0.727, "holes": 1.454}, "r2scan_gap_at_one_k_point_ev": 1.969, "largest_force_left_ev_angstrom": 0.392, "structure_from_learned_potential": {"lattice_angstrom": [[9.228, 5.328, 0.0], [-9.228, 5.328, 0.0], [0.0, 0.0, 45.812]], "sites_fractional": [["Si", 0.0066, 0.5069, 0.5973], ["Si", 0.1751, 0.839, 0.5993], ["Si", 0.002, 0.0023, 0.6008], ["Si", 0.1669, 0.3371, 0.5997], ["Si", 0.3336, 0.6676, 0.5898], ["Si", 0.3383, 0.1708, 0.5997], ["Si", 0.5033, 0.5015, 0.5979], ["Si", 0.6656, 0.8294, 0.5999], ["Si", 0.5019, 0.998, 0.598], ["Si", 0.6709, 0.3362, 0.5987], ["Si", 0.8348, 0.6678, 0.5986], ["Si", 0.8345, 0.1675, 0.5998], ["C", 0.1689, 0.6722, 0.5826], ["C", 0.338, 0.0041, 0.5847], ["C", 0.1682, 0.1691, 0.5863], ["C", 0.334, 0.4986, 0.5837], ["C", 0.5044, 0.8342, 0.5833], ["C", 0.5033, 0.3351, 0.5846], ["C", 0.6691, 0.668, 0.5844], ["C", 0.8334, 0.9991, 0.5864], ["C", 0.6688, 0.1672, 0.585], ["C", 0.8368, 0.5027, 0.5845], ["C", 0.0039, 0.8364, 0.5858], ["C", 0.0007, 0.3348, 0.585], ["Si", 0.1665, 0.6678, 0.5419], ["Si", 0.334, 0.0012, 0.5436], ["Si", 0.1665, 0.1667, 0.5442], ["Si", 0.3331, 0.4989, 0.5424], ["Si", 0.5014, 0.8339, 0.5423], ["Si", 0.5006, 0.3333, 0.5435], ["Si", 0.6675, 0.6672, 0.5434], ["Si", 0.8334, 0.9996, 0.5442], ["Si", 0.6671, 0.167, 0.5437], ["Si", 0.8335, 0.5003, 0.5434], ["Si", 0.0007, 0.8344, 0.5441], ["Si", 0.9995, 0.3328, 0.5436], ["C", 0.1667, 0.5, 0.5296], ["C", 0.3333, 0.8333, 0.5296], ["C", 0.1667, 1.0, 0.5296], ["C", 0.3333, 0.3333, 0.5296], ["C", 0.5, 0.6667, 0.5296], ["C", 0.5, 0.1667, 0.5296], ["C", 0.6667, 0.5, 0.5296], ["C", 0.8333, 0.8333, 0.5296], ["C", 0.6667, 1.0, 0.5296], ["C", 0.8333, 0.3333, 0.5296], ["C", 0.0, 0.6667, 0.5296], ["C", 0.0, 0.1667, 0.5296], ["Si", 0.1667, 0.5, 0.4883], ["Si", 0.3333, 0.8333, 0.4883], ["Si", 0.1667, 1.0, 0.4883], ["Si", 0.3333, 0.3333, 0.4883], ["Si", 0.5, 0.6667, 0.4883], ["Si", 0.5, 0.1667, 0.4883], ["Si", 0.6667, 0.5, 0.4883], ["Si", 0.8333, 0.8333, 0.4883], ["Si", 0.6667, 1.0, 0.4883], ["Si", 0.8333, 0.3333, 0.4883], ["Si", 0.0, 0.6667, 0.4883], ["Si", 0.0, 0.1667, 0.4883], ["C", 0.1667, 0.6667, 0.4745], ["C", 0.3333, 0.0, 0.4745], ["C", 0.1667, 0.1667, 0.4745], ["C", 0.3333, 0.5, 0.4745], ["C", 0.5, 0.8333, 0.4745], ["C", 0.5, 0.3333, 0.4745], ["C", 0.6667, 0.6667, 0.4745], ["C", 0.8333, 0.0, 0.4745], ["C", 0.6667, 0.1667, 0.4745], ["C", 0.8333, 0.5, 0.4745], ["C", 0.0, 0.8333, 0.4745], ["C", 0.0, 0.3333, 0.4745], ["Si", 0.1667, 0.6667, 0.4333], ["Si", 0.3333, 0.0, 0.4333], ["Si", 0.1667, 0.1667, 0.4333], ["Si", 0.3333, 0.5, 0.4333], ["Si", 0.5, 0.8333, 0.4333], ["Si", 0.5, 0.3333, 0.4333], ["Si", 0.6667, 0.6667, 0.4333], ["Si", 0.8333, 0.0, 0.4333], ["Si", 0.6667, 0.1667, 0.4333], ["Si", 0.8333, 0.5, 0.4333], ["Si", 0.0, 0.8333, 0.4333], ["Si", 0.0, 0.3333, 0.4333], ["C", 1.0, 0.5, 0.4197], ["C", 0.1667, 0.8333, 0.4197], ["C", 0.0, 0.0, 0.4197], ["C", 0.1667, 0.3333, 0.4197], ["C", 0.3333, 0.6667, 0.4197], ["C", 0.3333, 0.1667, 0.4197], ["C", 0.5, 0.5, 0.4197], ["C", 0.6667, 0.8333, 0.4197], ["C", 0.5, 1.0, 0.4197], ["C", 0.6667, 0.3333, 0.4197], ["C", 0.8333, 0.6667, 0.4197], ["C", 0.8333, 0.1667, 0.4197], ["Si", 1.0, 0.5, 0.3783], ["Si", 0.1667, 0.8333, 0.3783], ["Si", 0.0, 0.0, 0.3783], ["Si", 0.1667, 0.3333, 0.3783], ["Si", 0.3333, 0.6667, 0.3783], ["Si", 0.3333, 0.1667, 0.3783], ["Si", 0.5, 0.5, 0.3783], ["Si", 0.6667, 0.8333, 0.3783], ["Si", 0.5, 1.0, 0.3783], ["Si", 0.6667, 0.3333, 0.3783], ["Si", 0.8333, 0.6667, 0.3783], ["Si", 0.8333, 0.1667, 0.3783], ["C", 0.1667, 0.6667, 0.3646], ["C", 0.3333, 0.0, 0.3646], ["C", 0.1667, 0.1667, 0.3646], ["C", 0.3333, 0.5, 0.3646], ["C", 0.5, 0.8333, 0.3646], ["C", 0.5, 0.3333, 0.3646], ["C", 0.6667, 0.6667, 0.3646], ["C", 0.8333, 0.0, 0.3646], ["C", 0.6667, 0.1667, 0.3646], ["C", 0.8333, 0.5, 0.3646], ["C", 0.0, 0.8333, 0.3646], ["C", 0.0, 0.3333, 0.3646], ["H", 0.1667, 0.6667, 0.3412], ["H", 0.3333, 0.0, 0.3412], ["H", 0.1667, 0.1667, 0.3412], ["H", 0.3333, 0.5, 0.3412], ["H", 0.5, 0.8333, 0.3412], ["H", 0.5, 0.3333, 0.3412], ["H", 0.6667, 0.6667, 0.3412], ["H", 0.8333, 0.0, 0.3412], ["H", 0.6667, 0.1667, 0.3412], ["H", 0.8333, 0.5, 0.3412], ["H", 0.0, 0.8333, 0.3412], ["H", 0.0, 0.3333, 0.3412], ["Si", 0.004, 0.5028, 0.9998], ["Si", 0.1624, 0.8364, 0.9996], ["Si", 0.9964, 0.0002, 0.9998], ["Si", 0.1674, 0.3335, 0.9998], ["Si", 0.3331, 0.6684, 0.9995], ["Si", 0.3321, 0.1682, 0.0012], ["Si", 0.4991, 0.5027, 0.9997], ["Si", 0.6662, 0.8399, 0.0003], ["Si", 0.4966, 0.0007, 0.999], ["Si", 0.6638, 0.3354, 0.9985], ["Si", 0.8321, 0.6688, 0.9984], ["Si", 0.8309, 0.1684, 0.9986], ["C", 0.168, 0.6713, 0.0137], ["C", 0.3312, 0.001, 0.0138], ["C", 0.1646, 0.1665, 0.0139], ["C", 0.3326, 0.5016, 0.0136], ["C", 0.4979, 0.8353, 0.0139], ["C", 0.4994, 0.3364, 0.0137], ["C", 0.6663, 0.6693, 0.0133], ["C", 0.833, 0.0043, 0.014], ["C", 0.664, 0.1684, 0.0126], ["C", 0.8331, 0.5017, 0.0125], ["C", 0.9965, 0.8336, 0.0137], ["C", 0.9997, 0.3334, 0.0134], ["Si", 0.167, 0.6677, 0.0547], ["Si", 0.333, 0.0001, 0.0549], ["Si", 0.1664, 0.1665, 0.055], ["Si", 0.3333, 0.5005, 0.0548], ["Si", 0.4995, 0.8337, 0.0548], ["Si", 0.4998, 0.3336, 0.0549], ["Si", 0.6668, 0.6671, 0.0545], ["Si", 0.8334, 0.001, 0.0548], ["Si", 0.6664, 0.167, 0.0543], ["Si", 0.8332, 0.5003, 0.0542], ["Si", 0.999, 0.8329, 0.0547], ["Si", 0.9997, 0.3329, 0.0546], ["C", 0.1667, 0.5, 0.0686], ["C", 0.3333, 0.8333, 0.0686], ["C", 0.1667, 1.0, 0.0686], ["C", 0.3333, 0.3333, 0.0686], ["C", 0.5, 0.6667, 0.0686], ["C", 0.5, 0.1667, 0.0686], ["C", 0.6667, 0.5, 0.0686], ["C", 0.8333, 0.8333, 0.0686], ["C", 0.6667, 1.0, 0.0686], ["C", 0.8333, 0.3333, 0.0686], ["C", 0.0, 0.6667, 0.0686], ["C", 0.0, 0.1667, 0.0686], ["Si", 0.1667, 0.5, 0.1099], ["Si", 0.3333, 0.8333, 0.1099], ["Si", 0.1667, 1.0, 0.1099], ["Si", 0.3333, 0.3333, 0.1099], ["Si", 0.5, 0.6667, 0.1099], ["Si", 0.5, 0.1667, 0.1099], ["Si", 0.6667, 0.5, 0.1099], ["Si", 0.8333, 0.8333, 0.1099], ["Si", 0.6667, 1.0, 0.1099], ["Si", 0.8333, 0.3333, 0.1099], ["Si", 0.0, 0.6667, 0.1099], ["Si", 0.0, 0.1667, 0.1099], ["C", 0.1667, 0.6667, 0.1237], ["C", 0.3333, 0.0, 0.1237], ["C", 0.1667, 0.1667, 0.1237], ["C", 0.3333, 0.5, 0.1237], ["C", 0.5, 0.8333, 0.1237], ["C", 0.5, 0.3333, 0.1237], ["C", 0.6667, 0.6667, 0.1237], ["C", 0.8333, 0.0, 0.1237], ["C", 0.6667, 0.1667, 0.1237], ["C", 0.8333, 0.5, 0.1237], ["C", 0.0, 0.8333, 0.1237], ["C", 0.0, 0.3333, 0.1237], ["Si", 0.1667, 0.6667, 0.1649], ["Si", 0.3333, 0.0, 0.1649], ["Si", 0.1667, 0.1667, 0.1649], ["Si", 0.3333, 0.5, 0.1649], ["Si", 0.5, 0.8333, 0.1649], ["Si", 0.5, 0.3333, 0.1649], ["Si", 0.6667, 0.6667, 0.1649], ["Si", 0.8333, 0.0, 0.1649], ["Si", 0.6667, 0.1667, 0.1649], ["Si", 0.8333, 0.5, 0.1649], ["Si", 0.0, 0.8333, 0.1649], ["Si", 0.0, 0.3333, 0.1649], ["C", 1.0, 0.5, 0.1785], ["C", 0.1667, 0.8333, 0.1785], ["C", 0.0, 0.0, 0.1785], ["C", 0.1667, 0.3333, 0.1785], ["C", 0.3333, 0.6667, 0.1785], ["C", 0.3333, 0.1667, 0.1785], ["C", 0.5, 0.5, 0.1785], ["C", 0.6667, 0.8333, 0.1785], ["C", 0.5, 1.0, 0.1785], ["C", 0.6667, 0.3333, 0.1785], ["C", 0.8333, 0.6667, 0.1785], ["C", 0.8333, 0.1667, 0.1785], ["Si", 1.0, 0.5, 0.2198], ["Si", 0.1667, 0.8333, 0.2198], ["Si", 0.0, 0.0, 0.2198], ["Si", 0.1667, 0.3333, 0.2198], ["Si", 0.3333, 0.6667, 0.2198], ["Si", 0.3333, 0.1667, 0.2198], ["Si", 0.5, 0.5, 0.2198], ["Si", 0.6667, 0.8333, 0.2198], ["Si", 0.5, 1.0, 0.2198], ["Si", 0.6667, 0.3333, 0.2198], ["Si", 0.8333, 0.6667, 0.2198], ["Si", 0.8333, 0.1667, 0.2198], ["C", 0.1667, 0.6667, 0.2336], ["C", 0.3333, 0.0, 0.2336], ["C", 0.1667, 0.1667, 0.2336], ["C", 0.3333, 0.5, 0.2336], ["C", 0.5, 0.8333, 0.2336], ["C", 0.5, 0.3333, 0.2336], ["C", 0.6667, 0.6667, 0.2336], ["C", 0.8333, 0.0, 0.2336], ["C", 0.6667, 0.1667, 0.2336], ["C", 0.8333, 0.5, 0.2336], ["C", 0.0, 0.8333, 0.2336], ["C", 0.0, 0.3333, 0.2336], ["H", 0.1667, 0.6667, 0.257], ["H", 0.3333, 0.0, 0.257], ["H", 0.1667, 0.1667, 0.257], ["H", 0.3333, 0.5, 0.257], ["H", 0.5, 0.8333, 0.257], ["H", 0.5, 0.3333, 0.257], ["H", 0.6667, 0.6667, 0.257], ["H", 0.8333, 0.0, 0.257], ["H", 0.6667, 0.1667, 0.257], ["H", 0.8333, 0.5, 0.257], ["H", 0.0, 0.8333, 0.257], ["H", 0.0, 0.3333, 0.257], ["O", 0.8234, 0.0535, 0.8854], ["O", 0.6667, 0.8483, 0.9652], ["La", 0.9966, 0.1725, 0.9302], ["La", 0.9998, 0.3386, 0.8135], ["La", 0.8157, 0.8322, 0.8092], ["O", 0.3692, 0.8584, 0.9059], ["O", 0.7133, 0.129, 0.6973], ["Mg", 0.0532, 0.2508, 0.7306], ["O", 0.4984, 0.5098, 0.6327], ["O", 0.6541, 0.3415, 0.9631], ["O", 0.2431, 0.8797, 0.74], ["O", 0.3324, 0.5987, 0.8572], ["O", 0.6061, 0.1053, 0.7605], ["O", 0.0002, 0.9982, 0.6371], ["O", 0.1455, 0.5688, 0.7974], ["O", 0.0347, 0.5316, 0.6319], ["La", 0.7965, 0.9824, 0.6737], ["O", 0.1763, 0.3299, 0.9643], ["O", 0.3464, 0.4377, 0.9086], ["O", 0.619, 0.7931, 0.8373], ["Mg", 0.0004, 0.8441, 0.9401], ["O", 0.3771, 0.1926, 0.875], ["O", 0.1647, 0.034, 0.7808], ["La", 0.753, 0.3114, 0.7343], ["O", 0.0747, 0.0228, 0.9077], ["O", 0.1584, 0.8428, 0.9639], ["O", 0.0694, 0.4124, 0.91], ["Mg", 0.545, 0.0526, 0.8073], ["O", 0.9987, 0.7153, 0.9064], ["O", 0.7305, 0.7608, 0.7056], ["La", 0.3478, 0.1467, 0.7476], ["Mg", 0.9916, 0.0531, 0.8704], ["Mg", 0.2008, 0.4211, 0.879], ["La", 0.3788, 0.6646, 0.6536], ["Mg", 0.2895, 0.5039, 0.7169], ["La", 0.9491, 0.6425, 0.8604], ["La", 0.6152, 0.2519, 0.8654], ["O", 0.8469, 0.4139, 0.8342], ["O", 0.0194, 0.5048, 0.965], ["O", 0.4022, 0.5085, 0.6837], ["O", 0.5059, 0.2213, 0.8124], ["O", 0.5677, 0.3716, 0.7511], ["O", 0.6429, 0.8136, 0.6357], ["Mg", 0.6412, 0.7167, 0.7452], ["Mg", 0.2391, 0.497, 0.9385], ["O", 0.3676, 0.8023, 0.6903], ["O", 0.0193, 0.9261, 0.8437], ["La", 0.6286, 0.9782, 0.924], ["O", 0.9287, 0.2638, 0.7603], ["O", 0.3304, 0.6674, 0.9637], ["O", 0.3187, 0.3864, 0.7986], ["La", 0.8544, 0.4452, 0.9294], ["Mg", 0.3703, 0.7977, 0.8648], ["La", 0.4565, 0.873, 0.7389], ["Mg", 0.6588, 0.6847, 0.9462], ["O", 0.7282, 0.4, 0.6913], ["O", 0.1834, 0.8382, 0.6343], ["O", 0.2659, 0.3172, 0.7339], ["Mg", 0.4271, 0.4518, 0.7617], ["O", 0.7425, 0.6144, 0.838], ["Mg", 0.0127, 0.8246, 0.6508], ["O", 0.1942, 0.7921, 0.847], ["O", 0.8364, 0.1679, 0.6357], ["O", 0.1741, 0.3561, 0.635], ["La", 0.3972, 0.6397, 0.8073], ["O", 0.5003, 0.9748, 0.6329], ["O", 0.9106, 0.704, 0.7757], ["O", 0.5031, 0.5068, 0.9639], ["O", 0.833, 0.6713, 0.6344], ["O", 0.48, 0.9874, 0.9637], ["La", 0.6577, 0.5589, 0.6723], ["O", 0.4279, 0.6368, 0.7452], ["O", 0.0887, 0.4072, 0.7022], ["O", 0.8311, 0.6781, 0.9623], ["La", 0.2259, 0.238, 0.6724], ["O", 0.603, 0.6164, 0.7833], ["Mg", 0.7738, 0.0763, 0.7716], ["La", 0.5292, 0.1441, 0.6656], ["O", 0.3322, 0.0954, 0.6962], ["O", 0.8259, 0.1659, 0.963], ["La", 0.223, 0.9535, 0.886], ["La", 0.4504, 0.3161, 0.9307], ["Mg", 0.6969, 0.9916, 0.8513], ["O", 0.6478, 0.4571, 0.9008], ["O", 0.0054, 0.0862, 0.7034], ["La", 0.157, 0.7903, 0.793], ["O", 0.6869, 0.213, 0.9079], ["O", 0.6379, 0.7613, 0.9095], ["O", 0.9949, 0.9982, 0.9646], ["O", 0.0238, 0.7991, 0.6917], ["La", 0.9709, 0.8737, 0.7333], ["La", 0.5595, 0.6045, 0.8753], ["La", 0.2641, 0.1855, 0.8246], ["O", 0.1076, 0.2527, 0.8512], ["La", 0.9193, 0.3774, 0.6668], ["O", 0.7666, 0.09, 0.8132], ["La", 0.6925, 0.464, 0.798], ["Mg", 0.2282, 0.8709, 0.6958], ["O", 0.7787, 0.9075, 0.7601], ["Mg", 0.3077, 0.8198, 0.946], ["O", 0.3476, 0.1781, 0.6352], ["O", 0.4078, 0.8582, 0.7898], ["O", 0.5198, 0.0016, 0.8517], ["O", 0.6782, 0.3407, 0.6341]]}, "structure_after_r2scan": {"lattice_angstrom": [[9.228, 5.328, 0.0], [-9.228, 5.328, 0.0], [0.0, 0.0, 45.812]], "sites_fractional": [["Si", 0.0061, 0.5034, 0.5976], ["Si", 0.1744, 0.8377, 0.5995], ["Si", 0.0011, 0.9991, 0.6009], ["Si", 0.1653, 0.3324, 0.5998], ["Si", 0.3344, 0.6681, 0.5867], ["Si", 0.338, 0.1685, 0.5998], ["Si", 0.5065, 0.4997, 0.5972], ["Si", 0.6648, 0.8262, 0.5996], ["Si", 0.5006, 0.9968, 0.598], ["Si", 0.6705, 0.3343, 0.5988], ["Si", 0.8339, 0.6653, 0.5982], ["Si", 0.8327, 0.1639, 0.6001], ["C", 0.1688, 0.6701, 0.5829], ["C", 0.3368, 0.0021, 0.5847], ["C", 0.168, 0.1668, 0.5863], ["C", 0.3343, 0.4988, 0.5845], ["C", 0.5038, 0.8329, 0.5833], ["C", 0.5027, 0.3327, 0.5843], ["C", 0.6694, 0.6665, 0.5837], ["C", 0.8329, 0.9969, 0.5865], ["C", 0.6682, 0.1654, 0.5851], ["C", 0.8372, 0.5007, 0.5846], ["C", 0.0034, 0.8342, 0.5857], ["C", 0.0001, 0.3318, 0.5852], ["Si", 0.1657, 0.6676, 0.5418], ["Si", 0.3337, 0.0012, 0.5437], ["Si", 0.166, 0.1659, 0.5444], ["Si", 0.3331, 0.4984, 0.5422], ["Si", 0.502, 0.8345, 0.5419], ["Si", 0.5009, 0.3328, 0.5435], ["Si", 0.668, 0.667, 0.5432], ["Si", 0.8336, 0.9991, 0.5444], ["Si", 0.667, 0.167, 0.5439], ["Si", 0.8334, 0.4995, 0.5436], ["Si", 0.0008, 0.8343, 0.5441], ["Si", 0.9989, 0.3318, 0.5439], ["C", 0.1667, 0.5, 0.5296], ["C", 0.3333, 0.8333, 0.5296], ["C", 0.1667, 1.0, 0.5296], ["C", 0.3333, 0.3333, 0.5296], ["C", 0.5, 0.6667, 0.5296], ["C", 0.5, 0.1667, 0.5296], ["C", 0.6667, 0.5, 0.5296], ["C", 0.8333, 0.8333, 0.5296], ["C", 0.6667, 1.0, 0.5296], ["C", 0.8333, 0.3333, 0.5296], ["C", 0.0, 0.6667, 0.5296], ["C", 0.0, 0.1667, 0.5296], ["Si", 0.1667, 0.5, 0.4883], ["Si", 0.3333, 0.8333, 0.4883], ["Si", 0.1667, 1.0, 0.4883], ["Si", 0.3333, 0.3333, 0.4883], ["Si", 0.5, 0.6667, 0.4883], ["Si", 0.5, 0.1667, 0.4883], ["Si", 0.6667, 0.5, 0.4883], ["Si", 0.8333, 0.8333, 0.4883], ["Si", 0.6667, 1.0, 0.4883], ["Si", 0.8333, 0.3333, 0.4883], ["Si", 0.0, 0.6667, 0.4883], ["Si", 0.0, 0.1667, 0.4883], ["C", 0.1667, 0.6667, 0.4745], ["C", 0.3333, 0.0, 0.4745], ["C", 0.1667, 0.1667, 0.4745], ["C", 0.3333, 0.5, 0.4745], ["C", 0.5, 0.8333, 0.4745], ["C", 0.5, 0.3333, 0.4745], ["C", 0.6667, 0.6667, 0.4745], ["C", 0.8333, 0.0, 0.4745], ["C", 0.6667, 0.1667, 0.4745], ["C", 0.8333, 0.5, 0.4745], ["C", 0.0, 0.8333, 0.4745], ["C", 0.0, 0.3333, 0.4745], ["Si", 0.1667, 0.6667, 0.4333], ["Si", 0.3333, 0.0, 0.4333], ["Si", 0.1667, 0.1667, 0.4333], ["Si", 0.3333, 0.5, 0.4333], ["Si", 0.5, 0.8333, 0.4333], ["Si", 0.5, 0.3333, 0.4333], ["Si", 0.6667, 0.6667, 0.4333], ["Si", 0.8333, 0.0, 0.4333], ["Si", 0.6667, 0.1667, 0.4333], ["Si", 0.8333, 0.5, 0.4333], ["Si", 0.0, 0.8333, 0.4333], ["Si", 0.0, 0.3333, 0.4333], ["C", 1.0, 0.5, 0.4197], ["C", 0.1667, 0.8333, 0.4197], ["C", 0.0, 0.0, 0.4197], ["C", 0.1667, 0.3333, 0.4197], ["C", 0.3333, 0.6667, 0.4197], ["C", 0.3333, 0.1667, 0.4197], ["C", 0.5, 0.5, 0.4197], ["C", 0.6667, 0.8333, 0.4197], ["C", 0.5, 1.0, 0.4197], ["C", 0.6667, 0.3333, 0.4197], ["C", 0.8333, 0.6667, 0.4197], ["C", 0.8333, 0.1667, 0.4197], ["Si", 1.0, 0.5, 0.3783], ["Si", 0.1667, 0.8333, 0.3783], ["Si", 0.0, 0.0, 0.3783], ["Si", 0.1667, 0.3333, 0.3783], ["Si", 0.3333, 0.6667, 0.3783], ["Si", 0.3333, 0.1667, 0.3783], ["Si", 0.5, 0.5, 0.3783], ["Si", 0.6667, 0.8333, 0.3783], ["Si", 0.5, 1.0, 0.3783], ["Si", 0.6667, 0.3333, 0.3783], ["Si", 0.8333, 0.6667, 0.3783], ["Si", 0.8333, 0.1667, 0.3783], ["C", 0.1667, 0.6667, 0.3646], ["C", 0.3333, 0.0, 0.3646], ["C", 0.1667, 0.1667, 0.3646], ["C", 0.3333, 0.5, 0.3646], ["C", 0.5, 0.8333, 0.3646], ["C", 0.5, 0.3333, 0.3646], ["C", 0.6667, 0.6667, 0.3646], ["C", 0.8333, 0.0, 0.3646], ["C", 0.6667, 0.1667, 0.3646], ["C", 0.8333, 0.5, 0.3646], ["C", 0.0, 0.8333, 0.3646], ["C", 0.0, 0.3333, 0.3646], ["H", 0.1667, 0.6667, 0.3412], ["H", 0.3333, 0.0, 0.3412], ["H", 0.1667, 0.1667, 0.3412], ["H", 0.3333, 0.5, 0.3412], ["H", 0.5, 0.8333, 0.3412], ["H", 0.5, 0.3333, 0.3412], ["H", 0.6667, 0.6667, 0.3412], ["H", 0.8333, 0.0, 0.3412], ["H", 0.6667, 0.1667, 0.3412], ["H", 0.8333, 0.5, 0.3412], ["H", 0.0, 0.8333, 0.3412], ["H", 0.0, 0.3333, 0.3412], ["Si", 0.0022, 0.5026, 0.0], ["Si", 0.16, 0.8337, 0.9996], ["Si", 0.9955, 0.9977, 0.9996], ["Si", 0.1671, 0.3358, 0.0003], ["Si", 0.333, 0.6667, 0.9998], ["Si", 0.3302, 0.1658, 0.0087], ["Si", 0.497, 0.5004, 0.9998], ["Si", 0.6665, 0.8368, 0.9999], ["Si", 0.4957, 0.9966, 0.9986], ["Si", 0.6647, 0.3319, 0.9993], ["Si", 0.8312, 0.6661, 0.9987], ["Si", 0.8309, 0.1668, 0.998], ["C", 0.1678, 0.6706, 0.0136], ["C", 0.3304, 0.9987, 0.0138], ["C", 0.1633, 0.166, 0.014], ["C", 0.3327, 0.5007, 0.0141], ["C", 0.4986, 0.8336, 0.0138], ["C", 0.4984, 0.3341, 0.0138], ["C", 0.6649, 0.6662, 0.0132], ["C", 0.8329, 0.0026, 0.0136], ["C", 0.6632, 0.1646, 0.0125], ["C", 0.8315, 0.4996, 0.013], ["C", 0.9957, 0.8322, 0.0138], ["C", 0.9986, 0.3327, 0.0132], ["Si", 0.1667, 0.6673, 0.0546], ["Si", 0.3329, 0.9989, 0.0557], ["Si", 0.1651, 0.1662, 0.0558], ["Si", 0.3332, 0.5009, 0.0549], ["Si", 0.5001, 0.8335, 0.0546], ["Si", 0.5004, 0.3341, 0.0558], ["Si", 0.6663, 0.6669, 0.0544], ["Si", 0.8329, 0.0003, 0.0545], ["Si", 0.6668, 0.1661, 0.0541], ["Si", 0.8333, 0.5, 0.0543], ["Si", 0.9984, 0.832, 0.0546], ["Si", 0.9995, 0.3331, 0.0544], ["C", 0.1667, 0.5, 0.0686], ["C", 0.3333, 0.8333, 0.0686], ["C", 0.1667, 1.0, 0.0686], ["C", 0.3333, 0.3333, 0.0686], ["C", 0.5, 0.6667, 0.0686], ["C", 0.5, 0.1667, 0.0686], ["C", 0.6667, 0.5, 0.0686], ["C", 0.8333, 0.8333, 0.0686], ["C", 0.6667, 1.0, 0.0686], ["C", 0.8333, 0.3333, 0.0686], ["C", 0.0, 0.6667, 0.0686], ["C", 0.0, 0.1667, 0.0686], ["Si", 0.1667, 0.5, 0.1099], ["Si", 0.3333, 0.8333, 0.1099], ["Si", 0.1667, 1.0, 0.1099], ["Si", 0.3333, 0.3333, 0.1099], ["Si", 0.5, 0.6667, 0.1099], ["Si", 0.5, 0.1667, 0.1099], ["Si", 0.6667, 0.5, 0.1099], ["Si", 0.8333, 0.8333, 0.1099], ["Si", 0.6667, 1.0, 0.1099], ["Si", 0.8333, 0.3333, 0.1099], ["Si", 0.0, 0.6667, 0.1099], ["Si", 0.0, 0.1667, 0.1099], ["C", 0.1667, 0.6667, 0.1237], ["C", 0.3333, 0.0, 0.1237], ["C", 0.1667, 0.1667, 0.1237], ["C", 0.3333, 0.5, 0.1237], ["C", 0.5, 0.8333, 0.1237], ["C", 0.5, 0.3333, 0.1237], ["C", 0.6667, 0.6667, 0.1237], ["C", 0.8333, 0.0, 0.1237], ["C", 0.6667, 0.1667, 0.1237], ["C", 0.8333, 0.5, 0.1237], ["C", 0.0, 0.8333, 0.1237], ["C", 0.0, 0.3333, 0.1237], ["Si", 0.1667, 0.6667, 0.1649], ["Si", 0.3333, 0.0, 0.1649], ["Si", 0.1667, 0.1667, 0.1649], ["Si", 0.3333, 0.5, 0.1649], ["Si", 0.5, 0.8333, 0.1649], ["Si", 0.5, 0.3333, 0.1649], ["Si", 0.6667, 0.6667, 0.1649], ["Si", 0.8333, 0.0, 0.1649], ["Si", 0.6667, 0.1667, 0.1649], ["Si", 0.8333, 0.5, 0.1649], ["Si", 0.0, 0.8333, 0.1649], ["Si", 0.0, 0.3333, 0.1649], ["C", 1.0, 0.5, 0.1785], ["C", 0.1667, 0.8333, 0.1785], ["C", 0.0, 0.0, 0.1785], ["C", 0.1667, 0.3333, 0.1785], ["C", 0.3333, 0.6667, 0.1785], ["C", 0.3333, 0.1667, 0.1785], ["C", 0.5, 0.5, 0.1785], ["C", 0.6667, 0.8333, 0.1785], ["C", 0.5, 1.0, 0.1785], ["C", 0.6667, 0.3333, 0.1785], ["C", 0.8333, 0.6667, 0.1785], ["C", 0.8333, 0.1667, 0.1785], ["Si", 1.0, 0.5, 0.2198], ["Si", 0.1667, 0.8333, 0.2198], ["Si", 0.0, 0.0, 0.2198], ["Si", 0.1667, 0.3333, 0.2198], ["Si", 0.3333, 0.6667, 0.2198], ["Si", 0.3333, 0.1667, 0.2198], ["Si", 0.5, 0.5, 0.2198], ["Si", 0.6667, 0.8333, 0.2198], ["Si", 0.5, 1.0, 0.2198], ["Si", 0.6667, 0.3333, 0.2198], ["Si", 0.8333, 0.6667, 0.2198], ["Si", 0.8333, 0.1667, 0.2198], ["C", 0.1667, 0.6667, 0.2336], ["C", 0.3333, 0.0, 0.2336], ["C", 0.1667, 0.1667, 0.2336], ["C", 0.3333, 0.5, 0.2336], ["C", 0.5, 0.8333, 0.2336], ["C", 0.5, 0.3333, 0.2336], ["C", 0.6667, 0.6667, 0.2336], ["C", 0.8333, 0.0, 0.2336], ["C", 0.6667, 0.1667, 0.2336], ["C", 0.8333, 0.5, 0.2336], ["C", 0.0, 0.8333, 0.2336], ["C", 0.0, 0.3333, 0.2336], ["H", 0.1667, 0.6667, 0.257], ["H", 0.3333, 0.0, 0.257], ["H", 0.1667, 0.1667, 0.257], ["H", 0.3333, 0.5, 0.257], ["H", 0.5, 0.8333, 0.257], ["H", 0.5, 0.3333, 0.257], ["H", 0.6667, 0.6667, 0.257], ["H", 0.8333, 0.0, 0.257], ["H", 0.6667, 0.1667, 0.257], ["H", 0.8333, 0.5, 0.257], ["H", 0.0, 0.8333, 0.257], ["H", 0.0, 0.3333, 0.257], ["O", 0.7894, 0.0261, 0.8834], ["O", 0.6701, 0.8397, 0.9647], ["La", 0.0141, 0.1837, 0.9303], ["La", 0.9838, 0.2937, 0.8121], ["La", 0.8173, 0.7883, 0.8092], ["O", 0.3518, 0.8422, 0.905], ["O", 0.6814, 0.0831, 0.6972], ["Mg", 0.043, 0.2102, 0.7305], ["O", 0.5033, 0.505, 0.6321], ["O", 0.6497, 0.3333, 0.9642], ["O", 0.2212, 0.8329, 0.7387], ["O", 0.3264, 0.57, 0.8571], ["O", 0.5888, 0.055, 0.7594], ["O", 0.9996, 0.9925, 0.6373], ["O", 0.1346, 0.5237, 0.7969], ["O", 0.039, 0.5274, 0.6322], ["La", 0.7833, 0.9599, 0.6736], ["O", 0.1822, 0.3357, 0.965], ["O", 0.3256, 0.39, 0.9076], ["O", 0.616, 0.7452, 0.8359], ["Mg", 0.9961, 0.8383, 0.9402], ["O", 0.3786, 0.1632, 0.8734], ["O", 0.1413, 0.9856, 0.7797], ["La", 0.7353, 0.2646, 0.7341], ["O", 0.0567, 0.0085, 0.9071], ["O", 0.1575, 0.8435, 0.9641], ["O", 0.0186, 0.3833, 0.9016], ["Mg", 0.5262, 0.0045, 0.8041], ["O", 0.9929, 0.7011, 0.9066], ["O", 0.7133, 0.7314, 0.7046], ["La", 0.3297, 0.1018, 0.7475], ["Mg", 0.9714, 0.04, 0.8703], ["Mg", 0.1872, 0.3981, 0.8785], ["La", 0.3595, 0.6049, 0.6516], ["Mg", 0.2751, 0.4843, 0.7144], ["La", 0.9299, 0.5698, 0.864], ["La", 0.6039, 0.1853, 0.8614], ["O", 0.8244, 0.3563, 0.8323], ["O", 0.0127, 0.5115, 0.9652], ["O", 0.3922, 0.4657, 0.6833], ["O", 0.4863, 0.1709, 0.811], ["O", 0.5492, 0.3222, 0.7502], ["O", 0.6379, 0.8056, 0.6349], ["Mg", 0.6301, 0.6813, 0.745], ["Mg", 0.3353, 0.5034, 0.9422], ["O", 0.3077, 0.6955, 0.6925], ["O", 0.0143, 0.9228, 0.8435], ["La", 0.6124, 0.9542, 0.9243], ["O", 0.9131, 0.2201, 0.7591], ["O", 0.3326, 0.661, 0.9641], ["O", 0.3105, 0.3435, 0.7969], ["La", 0.8482, 0.4261, 0.9305], ["Mg", 0.344, 0.7594, 0.8653], ["La", 0.433, 0.8253, 0.7374], ["Mg", 0.658, 0.6702, 0.9459], ["O", 0.7246, 0.3745, 0.6917], ["O", 0.1795, 0.8343, 0.6345], ["O", 0.2538, 0.2773, 0.7316], ["Mg", 0.4135, 0.4106, 0.7591], ["O", 0.748, 0.5744, 0.8378], ["Mg", 0.0072, 0.8154, 0.651], ["O", 0.1627, 0.7427, 0.8469], ["O", 0.834, 0.1621, 0.636], ["O", 0.176, 0.3502, 0.6353], ["La", 0.389, 0.5983, 0.8067], ["O", 0.4985, 0.9723, 0.6327], ["O", 0.897, 0.6527, 0.7748], ["O", 0.495, 0.4962, 0.9638], ["O", 0.8296, 0.6668, 0.6338], ["O", 0.4684, 0.977, 0.9637], ["La", 0.6609, 0.538, 0.6717], ["O", 0.4159, 0.5975, 0.7448], ["O", 0.0726, 0.356, 0.7002], ["O", 0.83, 0.6739, 0.9627], ["La", 0.2104, 0.2045, 0.6739], ["O", 0.5911, 0.5731, 0.782], ["Mg", 0.7601, 0.0307, 0.7707], ["La", 0.5236, 0.1357, 0.6654], ["O", 0.3168, 0.0476, 0.6953], ["O", 0.8305, 0.1686, 0.9621], ["La", 0.1889, 0.9204, 0.8832], ["La", 0.4667, 0.271, 0.925], ["Mg", 0.675, 0.9384, 0.8483], ["O", 0.657, 0.4512, 0.9019], ["O", 0.9925, 0.0427, 0.7036], ["La", 0.1383, 0.7386, 0.7926], ["O", 0.6252, 0.1804, 0.911], ["O", 0.5742, 0.7088, 0.9119], ["O", 0.0022, 0.0014, 0.9645], ["O", 0.0015, 0.7492, 0.6901], ["La", 0.9601, 0.8314, 0.733], ["La", 0.5484, 0.5697, 0.8751], ["La", 0.2481, 0.1457, 0.8239], ["O", 0.1006, 0.2308, 0.8506], ["La", 0.9208, 0.3688, 0.6665], ["O", 0.7489, 0.0504, 0.8121], ["La", 0.6753, 0.4203, 0.7974], ["Mg", 0.2067, 0.8149, 0.6936], ["O", 0.7758, 0.8662, 0.7607], ["Mg", 0.2875, 0.7954, 0.945], ["O", 0.3471, 0.1731, 0.6354], ["O", 0.3894, 0.8095, 0.7878], ["O", 0.4967, 0.9449, 0.8481], ["O", 0.6769, 0.339, 0.6342]]}, "definitions": "The barrier for holes is the channel's valence edge less the insulator's, and that for electrons is the insulator's conduction edge less the channel's. By our own rule, the glass's valence edge passes over one filled level for every 20 anions, which in oxides usually puts it 0.2 to 0.7 eV under the highest, and with nitrogen can put it further. Its conduction edge passes over up to as many empty levels that are spread over fewer than ten atoms.", "run_times": ["r²SCAN and HSE06 on the channel's crystal (8 atoms): 8 s on 16 vCPUs (Intel Xeon).", "melt, quench and vibrations of the glass with PET-MAD, 6 runs (99 atoms): 1,630 to 2,164 s each on 4 vCPUs (AMD EPYC).", "r²SCAN relaxation of the glass in the DFT code, 6 runs (99 atoms): 138 to 864 s each on 16 vCPUs (AMD EPYC, Intel Xeon).", "levels of the glass in the DFT code, once with HSE06 and twice with dielectric-dependent PBE0, 6 runs (99 atoms): 284 to 482 s each on 16 vCPUs (AMD EPYC, Intel Xeon).", "melt and quench of the insulator on the channel with PET-MAD, 10 runs (272 atoms): 748 to 1,595 s each on 16 vCPUs (AMD EPYC, Intel Xeon).", "r²SCAN relaxation of the stack in the DFT code, 10 runs (368 atoms): 247 to 835 s each on 16 vCPUs (AMD EPYC, Intel Xeon)."]}